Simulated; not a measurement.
{"formula": "Sr2MgP2", "space_group": "Ibam", "property": "electric field gradients and quadrupole couplings", "method": {"name": "r²SCAN+rVV10", "program": "dft", "known_error": "In our tests on 74 crystals, 83 quadrupole couplings of various elements lay typically 10% from the measured ones, and within 25% four times in five, though small ones can be far off."}, "notes": ["The gradients are for atoms at rest. Vzz is the tensor's principal value of largest size. A coupling is the size of eQVzz/h, for the isotope's tabulated quadrupole moment Q (Stone, IAEA, INDC(NDS)-0833, 2021).", "The remaining notes are on the crystal's structure and ground state.", "The gap in r²SCAN+rVV10 is typically 20 to 30% too narrow, by our tests."], "caution": "Some of these results are doubtful; see the notes after them.", "values": {"sites": {"Sr": {"Vzz_1e21_V_per_m2": -4.85, "asymmetry": 0.43, "isotope": "87Sr", "quadrupole_coupling_size_MHz": 35.8, "highest_NQR_line_MHz": 5.88}, "Mg": {"Vzz_1e21_V_per_m2": 0.59, "asymmetry": 0.25, "Vzz_axis": "along b", "isotope": "25Mg", "quadrupole_coupling_size_MHz": 2.82, "highest_NQR_line_MHz": 0.835}, "P": {"Vzz_1e21_V_per_m2": 1.37, "asymmetry": 0.93}}}, "structure": {"cell": {"a": 6.847, "b": 12.325, "c": 6.242}, "sites": [["Sr", "8j", 0.1688, 0.3562, 0], ["Mg", "4a", 0, 0, 0.25], ["P", "8j", 0.2223, 0.1111, 0]], "relaxed_in": "r²SCAN+rVV10", "starting_structure": "a calculated one from the Alexandria database"}, "ground_state": {"method": "r²SCAN+rVV10", "program": "dft", "energy_above_hull_meV_per_atom": 25, "magnetic_order": "none"}, "notes_on_the_results": {"notes": ["Where the asymmetry is near 1, Vzz's sign and axis say little.", "The remaining notes are on the crystal's structure and ground state.", "The crystal lies 25 meV per atom above another structure of this formula, one from OQMD in space group Cmc2_1."]}, "run_times": {"this_property": ["r²SCAN+rVV10 single point with electric field gradients (10 atoms, 147 k-points): 18 s on 4 vCPUs (AMD EPYC)."]}}